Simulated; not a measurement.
{"formula": "Sc2Co2Ga", "space_group": "Immm", "property": "magnetic ground state among collinear orders", "method": {"name": "r²SCAN", "program": "dft", "known_error": "On metals of V to Ni other than oxides and halides in our tests, it told rightly whether a magnet has a net moment or is an antiferromagnet in 82 of 96, made strong magnets' net moments 14% too large on average, and gave moments to 13 of 22 that have no magnetic order. Its competing phases and elements may have used any of our builds. Put on one zero, their energies agreed within 0.13 meV per atom in nine of ten, but about one magnetic run in fifty ended in another state."}, "notes": ["The moments are spins alone, and a site's is that within a sphere whose radius is about 0.4 of its atom's shortest bond.", "r²SCAN puts the magnetic metals Cr, Fe and Co too low in energy beside many of their compounds, so one that has been made can seem unstable, most of all where that element is among its competing phases.", "Plain r²SCAN's moments in the antiferromagnetic metals that we tested were about right where the measured ones are large, but 1 to 2 μB too high where those are about 2 μB or less. Plain r²SCAN also gives moments, small or large, to many metals that have no magnetic order."], "caution": "Some of these results are doubtful; see the notes after them.", "structure": {"cell": {"a": 4.039, "b": 5.122, "c": 7.586}, "sites": [["Sc", "4i", 0, 0, 0.2934], ["Co", "4g", 0, 0.2814, 0], ["Ga", "2b", 0, 0.5, 0.5]], "relaxed_in": "r²SCAN", "starting_structure": "a calculated one, made by putting other elements into a structure from the Materials Project or the Crystallography Open Database and relaxing it with the learned potential PET-OMat"}, "values": {"magnetic_order": "antiferromagnetic", "kind_of_order_is_decided_in_this_method": true, "net_moment_μB_per_formula_unit": 0.0, "site_moments_μB": {"Sc": [0.19, -0.19, 0.01, -0.01], "Co": [0.88, -0.88]}, "list_of_orders": [{"order": "the ground state's order (spins opposed in none of the Co–Co pairs at 2.87 Å, none at 4.05 Å and half at 4.30 Å)", "energy_meV_per_magnetic_atom": -3.7}, {"order": "spins opposed in none of the Co–Co pairs at 2.87 Å, none at 4.05 Å and all at 4.30 Å", "energy_meV_per_magnetic_atom": -2.8}, {"order": "parallel spins", "energy_meV_per_magnetic_atom": 0}, {"order": "spins opposed in all of the Co–Co pairs at 2.87 Å, all at 4.05 Å and half at 4.30 Å", "energy_meV_per_magnetic_atom": 1.6}]}, "ground_state": {"method": "r²SCAN", "program": "dft", "energy_above_hull_meV_per_atom": 62}, "notes_on_the_results": {"notes": ["By their coarse meshes of k-points, the list's energies can be several meV off.", "Spins are parallel out to 4.04 Å, and opposed in half of the Co–Co pairs at 4.31 Å and in none at 4.62 Å. The spins form (001) layers 3.8 Å apart, two up and two down.", "This is the lowest state found from 13 collinear starts. The list's distances and energies, per Co, are from rougher runs with fewer k-points, on the structure relaxed from parallel spins. With the two compared states relaxed and with the full k-points, this state lies 4.6 meV per Co below parallel spins. The list leaves out further states, from +4.7 up."]}}